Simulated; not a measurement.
{"formula": "Ti3Pt4Bi2Sb2", "space_group": "I-42m", "property": "surface energy and band edges", "of": {"face": "(0 0 1)", "termination": "half a plane of TiBi2, with 2 Pt at 1.68 Å beneath it as cut"}, "method": {"name": "r²SCAN on a slab, with HSE06 for the band edges that are marked so", "program": "dft", "known_error": "In our tests on ten faces, ionisation energies were on average 0.4 eV off in HSE06 and 0.8 in r²SCAN, and up to 1.1 and 1.7 too low (MgO), and seven faces' affinities 0.3 and 0.4 eV off on average, and up to 0.9 and 1.2; the surface energy is untested."}, "notes": ["The band edges given are the crystal's own.", "The surface stress is rough: in our test on one face of a metal, it went from 0.8 to 1.9 N/m with the mesh and the thickness.", "The cut leaves half of one plane on each side, and a face that ends in a whole plane can have very different values.", "The slab is bare and stoichiometric. A learned potential (PET-OMat) chose its cut and starting positions, from which r²SCAN relaxed it, with its middle held. A reconstruction may have been missed."], "caution": "Some of these results are doubtful; see the notes after them.", "structure": {"cell": {"a": 6.258, "c": 12.417}, "sites": [["Ti", "2a", 0, 0, 0], ["Ti", "4d", 0, 0.5, 0.25], ["Pt", "8i", 0.2304, 0.2304, 0.1356], ["Bi", "4c", 0, 0.5, 0], ["Sb", "4e", 0, 0, 0.2688]], "relaxed_in": "r²SCAN", "starting_structure": "a calculated one from the Open Quantum Materials Database", "slab": {"atoms": 66, "thickness_A": 18.6, "surface_cell": {"a": 6.26, "b": 12.52, "gamma": 90.0}}}, "values": {"surface_energy_J_per_m2": 1.46, "ionisation_energy_eV": 4.32, "electron_affinity_eV": 3.63, "ionisation_energy_hse06_eV": 4.41, "electron_affinity_hse06_eV": 3.45, "work_function_eV": 4.17, "gap_at_face_eV": 0.0, "tensile_surface_stress_averaged_over_directions_N_per_m": 0.6, "outer_atoms_move_out_from_slab_middle_A": {"Ti": -0.23, "Bi": 0.03}}, "ground_state": {"method": "r²SCAN", "program": "dft", "energy_above_hull_meV_per_atom": 16, "magnetic_order": "none"}, "notes_on_the_results": {"notes": ["The face has states of its own at the Fermi level. Moments or a larger reconstruction could open a gap and lower the energy.", "HSE06 was run on a mesh that is coarse for a slab with no gap, so its band edges are less sure.", "The cut breaks 10.2 Pt–Bi (2.79 Å), 7.7 Ti–Bi (3.10 to 3.13 Å), 5.1 Ti–Pt (2.64 Å) and 2.6 Ti–Sb (3.34 Å) bonds per nm², for the two new faces together.", "The values leave out spin–orbit coupling, which takes the crystal's gap from 0.70 to 0.66 eV, and can move both band edges.", "Another cut of this face gives 1.39 J/m², as the mean of its two sides.", "Another cut of this face, which the learned potential puts about as low or lower, wasn't calculated to the end or failed a check.", "The remaining notes are on the crystal's structure and ground state.", "Without spin–orbit coupling, a narrow gap in r²SCAN of a compound of Sb, Te, Hg or Tl can be too wide as well as too narrow."]}, "run_times": {"this_property": ["The learned potential PET-OMat, first guess at the structure, which DFT may not use (11 atoms): 13 s on 4 vCPUs (AMD EPYC).", "The learned potential PET-OMat, screening and relaxations of candidate slabs, 3 runs (at most 128 atoms): from 35 s (1 face) to 4.8 min (12 faces) on 16 vCPUs, summing to 6.7 min.", "r²SCAN single point, 32 runs: from 24 s (22 atoms, 12 k-points, cell with vacuum) to 10 min (66 atoms, 45 k-points, cell with vacuum) on 16 vCPUs (Intel Xeon), summing to 67 min.", "r²SCAN single point, 5 runs: from 26 s (11 atoms, 128 k-points) to 98 s (22 atoms, 105 k-points) on 4 vCPUs (Intel Xeon), summing to 4.7 min.", "r²SCAN relaxation in a fixed cell, 16 runs (cell with vacuum): from 44 s (22 atoms, 12 k-points, 6 steps) to 6.5 min (66 atoms, 18 k-points, 4 steps) on 16 vCPUs (Intel Xeon), summing to 39 min.", "HSE06 single point with band energies (11 atoms, 75 k-points, bands at 6 k-points): 65 s on 16 vCPUs (Intel Xeon).", "r²SCAN single point with band energies (11 atoms, 75 k-points, bands at 1 k-point): 15 s on 4 vCPUs (Intel Xeon).", "r²SCAN single point with band energies, 3 runs (66 atoms, cell with vacuum): from 4.7 min (15 k-points, bands at 14 k-points) to 10 min (45 k-points, bands at 17 k-points) on 16 vCPUs (Intel Xeon), summing to 20 min.", "HSE06 single point, 6 runs (cell with vacuum): from 3.5 min (22 atoms, 12 k-points) to 12 min (44 atoms, 8 k-points) on 16 vCPUs (Intel Xeon), summing to 51 min.", "Together these used 50 vCPU-hours.", "These runs were for 7 cuts of its faces together."]}}